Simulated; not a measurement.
{"formula": "Gd2HfN3", "space_group": "P-3m1", "property": "relaxed structure and formation energy", "method": {"name": "r²SCAN", "program": "dft", "known_error": "On compounds other than oxides and halides in our tests, it missed measured formation enthalpies by 0.06 eV per atom and volumes by 1.6% on average. Its competing phases and elements may have used any of our builds. Put on one zero, their energies agreed within 0.13 meV per atom in nine of ten, but about one magnetic run in fifty ended in another state."}, "notes": ["A learned potential took the relaxation's first steps, and DFT finished it. No distortion of lower symmetry was looked for, except any that an order of spins or orbitals brings, so the crystal may be unstable against one.", "The values with spin–orbit coupling rest on a further run, with no atom moved and the spins started along c. All the others leave it out.", "The hull is built from a list of measured and predicted phases of these elements, in the same method. Most of those were relaxed by a learned potential and then loosely by DFT, which in a few left the potential's cell as it was.", "In our tests the cohesive energies of 22 transition metals missed by 0.4 eV per atom on average, and a compound carries its elements' errors in proportion.", "The states at the Fermi level are averaged over about 0.1 eV.", "A label such as N1 counts that element's sites, in the structure's order.", "The formation energy is relative to ferromagnetic hcp Gd, hcp Hf and N₂ molecules.", "Our list of phases has no other structure of this formula, so none was compared.", "r²SCAN can choose the wrong magnetic order in a metal."], "caution": "Some of these results are doubtful; see the notes after them.", "values": {"formation_energy_eV_per_atom": -1.855, "energy_above_hull_meV_per_atom": 11, "cohesive_energy_eV_per_atom": 6.65, "band_gap_eV": 0.0, "states_at_fermi_level_per_eV_per_atom": 0.18, "unenhanced_sommerfeld_coefficient_mJ_per_K2_per_mol_of_atoms": 0.42, "density_g_per_cm3": 10.7, "volume_Å3_per_atom": 13.84, "magnetic_order": "antiferromagnetic", "kind_of_order_is_decided_in_this_method": false, "net_moment_μB_per_formula_unit": 0.0, "formation_energy_with_spin_orbit_eV_per_atom": -1.853, "band_gap_with_spin_orbit_eV": 0.0, "states_at_fermi_level_with_spin_orbit_per_eV_per_atom": 0.18, "dimensions_of_bonding": 3, "is_polar": false, "nearest_neighbours_Å": {"Hf–N": 2.29, "Gd–N": 2.42}, "neighbours": {"Gd": "6 N (3 at 2.42 and 3 at 2.51 Å), 9 Gd (6 at 3.37 and 3 at 3.47 Å) and 3 Hf at 3.40 Å [GdN₆ octahedron, angles 84 to 94°]", "Hf": "6 N at 2.29 Å, 6 Hf at 3.37 Å and 6 Gd at 3.40 Å [HfN₆ octahedron, angles 85 to 95°]", "N1": "6 Gd at 2.42 Å", "N2": "3 Hf at 2.29 Å and 3 Gd at 2.51 Å"}, "lowest_mixture_of_other_formulas": [{"formula": "Gd5HfN6", "space_group": "C2/m", "share_of_atoms": 0.5, "formation_energy_eV_per_atom": -1.827, "structure_is_by_analogy": true}, {"formula": "GdHfN2", "space_group": "R-3m", "share_of_atoms": 0.5, "formation_energy_eV_per_atom": -1.903, "structure_is_from": "OQMD"}], "energy_above_that_mixture_meV_per_atom": 11}, "structure": {"cell": {"a": 3.371, "c": 8.441}, "sites": [["Gd", "2d", "1/3", "2/3", 0.33], ["Hf", "1a", 0, 0, 0], ["N", "1b", 0, 0, 0.5], ["N", "2d", "1/3", "2/3", 0.8577]], "relaxed_in": "r²SCAN", "before_relaxation": {"source": "a calculated one from the Open Quantum Materials Database", "space_group": "P-3m1", "cell": {"a": 3.37, "c": 8.397}, "sites": [["Gd", "2d", "1/3", "2/3", 0.3302], ["Hf", "1a", 0, 0, 0], ["N", "1b", 0, 0, 0.5], ["N", "2d", "1/3", "2/3", 0.8572]]}}, "notes_on_the_results": {"notes": ["Through its 6 N, Gd shares edges with 9 Gd and 3 Hf, and corners with 3 Gd (Gd–N–Gd 180°) and 3 Hf. Through its 6 N, Hf shares edges with 6 Gd and 6 Hf, and corners with 6 Gd.", "The relaxed crystal is itself among the listed phases, one from OQMD.", "The magnetic order is undecided, since the lowest states are too close to rank with confidence."]}, "run_times": {"relaxation_and_ground_state": ["The learned potential PET-OMat, first guess at the structure, which DFT may not use (6 atoms): 7 s on 4 vCPUs (Intel Xeon).", "r²SCAN single point, 5 runs (spin-polarised): from 4 s (6 atoms, 144 k-points) to 25 s (12 atoms, 288 k-points, light settings) on 4 vCPUs (Intel Xeon), summing to 76 s.", "r²SCAN single point, 3 runs (spin-polarised, light settings): from 12 s (12 atoms, 288 k-points) to 26 s (24 atoms, 144 k-points) on 16 vCPUs (AMD EPYC), summing to 51 s.", "r²SCAN relaxation (6 atoms, 605 k-points, spin-polarised, 5 steps): 15 s on 4 vCPUs (Intel Xeon 6975P-C).", "r²SCAN single point, 5 runs (spin-polarised): from 7 s (6 atoms, 540 k-points, light settings) to 55 s (6 atoms, 1,125 k-points) on 4 vCPUs, summing to 2.2 min.", "r²SCAN single point with band energies (6 atoms, 1,125 k-points, bands at 316 k-points, spin-polarised): 56 s on 4 vCPUs (Intel Xeon 6975P-C).", "r²SCAN single point with density of states (6 atoms, 243 k-points, 1,944-point k-mesh for the density of states, spin-polarised): 51 s on 4 vCPUs (Intel Xeon Platinum 8259CL).", "r²SCAN+SOC single point with density of states (6 atoms, 243 k-points, 1,944-point k-mesh for the density of states): 3.9 min on 4 vCPUs (Intel Xeon 6975P-C).", "Together these used 52 vCPU-minutes."]}}